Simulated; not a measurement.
{"formula": "Pd2In3", "space_group": "P-3m1", "property": "surface energy and work function", "of": {"face": "(1 0 -1 0)", "terminations": ["In, with PdIn at 1.32 Å beneath it as cut", "PdIn, with PdIn at 1.32 Å beneath it as cut"]}, "method": {"name": "r²SCAN on a slab", "program": "dft", "known_error": "In our r²SCAN tests, work functions were 0.2 eV too low on average and up to 0.7 (37 faces of 16 crystals), and five elements' mean surface energies within 21% of measurement; compounds' are untested."}, "notes": ["The surface stress is rough: in our test on one face of a metal, it went from 0.8 to 1.9 N/m with the mesh and the thickness.", "The cut breaks 19.8 Pd–In (2.76 to 2.87 Å), 15.8 In–In (3.08 to 3.29 Å) and 4.0 Pd–Pd (3.11 Å) bonds per nm², for the two new faces together.", "The slab's two sides differ, so its energy and stress are their means, and any pair of numbers is in the order of the terminations.", "The slab is bare and stoichiometric. A learned potential (PET-OMat) chose its cut and starting positions, from which r²SCAN relaxed it, with its middle held. A reconstruction may have been missed, and no other thickness was tried."], "values": {"mean_surface_energy_J_per_m2": 1.02, "work_function_eV": [4.15, 4.21], "mean_tensile_surface_stress_averaged_over_directions_N_per_m": 0.9, "outer_atoms_move_out_from_slab_middle_A": [{"In": 0.07}, {"Pd": -0.2, "In": -0.08}]}, "structure": {"cell": {"a": 4.562, "c": 5.537}, "sites": [["Pd", "2d", "1/3", "2/3", 0.1493], ["In", "1a", 0, 0, 0], ["In", "2d", "1/3", "2/3", 0.6445]], "relaxed_in": "r²SCAN", "starting_structure": "a calculated one from the Materials Project", "slab": {"atoms": 20, "thickness_A": 15.8, "surface_cell": {"a": 4.56, "b": 5.54, "gamma": 90.0}}}, "ground_state": {"method": "r²SCAN", "program": "dft", "energy_above_hull_meV_per_atom": 0, "magnetic_order": "none"}, "notes_on_the_results": {"notes": ["Another cut of this face gives 1.03 J/m²."]}, "run_times": {"this_property": ["The learned potential PET-OMat, first guess at the structure, which DFT may not use (5 atoms): 6 s on 4 vCPUs (AMD EPYC).", "The learned potential PET-OMat, screening and relaxations of candidate slabs, 3 runs (at most 112 atoms): from 23 s (1 face) to 1.9 min (12 faces) on 16 vCPUs, summing to 2.9 min.", "r²SCAN relaxation in a fixed cell, 4 runs (cell with vacuum): from 16 s (15 atoms, 64 k-points, 4 steps) to 3.4 min (40 atoms, 28 k-points, 4 steps) on 16 vCPUs (AMD EPYC), summing to 7.6 min.", "r²SCAN single point, 4 runs: from 35 s (20 atoms, 120 k-points, cell with vacuum) to 1.9 min (40 atoms, 60 k-points, cell with vacuum) on 16 vCPUs (AMD EPYC), summing to 3.8 min.", "r²SCAN single point, 4 runs: from 8 s (5 atoms, 12×12×12 k-mesh) to 3.5 min (5 atoms, 3,024 k-points) on 4 vCPUs (AMD EPYC), summing to 6.8 min.", "Together these used 4.3 vCPU-hours.", "These runs were for 4 cuts of its faces together."]}}